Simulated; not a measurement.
{"formula": "LiLa2MoO6", "space_group": "P2_1/c", "property": "a calculation that gave no result", "of": {"calculation": "magnetocrystalline anisotropy", "settings": {"functional": "r2SCAN", "self-consistent": false}}, "method": {"name": "magnetocrystalline anisotropy, for the crystal as relaxed in r²SCAN+U (U = 2.7 eV on Mo)", "program": "dft"}, "notes": ["The remaining notes are on the crystal's structure and ground state.", "The gap in r²SCAN+U may be too narrow, but a U on Mo or W can also open a gap in a crystal that is really a metal.", "r²SCAN+U can choose the wrong magnetic order, or give one to a crystal that really has none.", "A U can give moments to a compound with one d electron that really has none, as it does the metal SrVO₃, and VO₂, whose ions really pair."], "structure": {"cell": {"a": 5.585, "b": 5.666, "c": 9.655, "beta": 124.3}, "sites": [["Li", "2a", 0, 0, 0], ["La", "4e", 0.2359, 0.0512, 0.7445], ["Mo", "2d", 0.5, 0, 0.5], ["O", "4e", 0.1636, 0.1939, 0.4541], ["O", "4e", 0.269, 0.7228, 0.4537], ["O", "4e", 0.3444, 0.0242, 0.2562]], "relaxed_in": "r²SCAN+U (U = 2.7 eV on Mo)", "starting_structure": "a measured one from the Crystallography Open Database"}, "ground_state": {"method": "r²SCAN+U", "program": "dft", "energy_above_hull_meV_per_atom": 0, "magnetic_order": "ferromagnetic"}, "notes_on_the_results": {"notes": ["The anisotropy is not settled, since second variation couldn't be solved, and self-consistent runs alone aren't made for an order of so low a symmetry. The finest k-mesh has 75 points, with a smearing of 0.05 eV."]}, "run_times": {"this_calculation": ["r²SCAN single point with force-theorem magnetic anisotropy, stopped by an error (20 atoms, 32 k-points, spin-polarised): 32 s on 16 vCPUs (AMD EPYC).", "r²SCAN single point (20 atoms, 32 k-points, spin-polarised): 42 s on 4 vCPUs (AMD EPYC).", "r²SCAN single point (20 atoms, 75 k-points, spin-polarised): 26 s on 16 vCPUs (AMD EPYC).", "pymatgen, Ewald sums of magnetic dipoles: 1 s on 4 vCPUs (AMD EPYC).", "Together these used 18 vCPU-minutes."]}}